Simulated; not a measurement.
{"series": "On bare NiO(100), one Ni atom takes one Me₂amd after another", "what_changes": "their number", "about": "These values are gathered from the members' own records, and the series may have further members that aren't given here. A pair of members is compared in the methods that have both. The methods disagree on it if two put it in opposite orders, each by more than any stated margin, and it's otherwise too close to tell if one is within that margin. Signs are counted likewise. A percentage is null where the mean size is within the margin. Agreement between methods doesn't show that they're right.", "quantities": [{"quantity": "the energy to take up the last ligand from its acid, in eV", "methods_and_checks": ["A model of a step in thermal atomic layer etching. Materials and reagents are varied systematically, so this pair needn't be a known or workable etch. Each value is the energy of its equation's right side less the left, so a large positive one is a very unfavourable step. What isn't in square brackets is a gas. Each gas is the one written molecule, though some would condense or form dimers, as those of Al and Ga do strongly. Plane-wave PAW DFT, with no zero-point terms. Learned potentials proposed the structures, r²SCAN+rVV10 converged them, and any other method is a single point on those. RPBE has no dispersion term, so can put a state that dispersion binds, as it does a large adsorbed molecule, far too high. This sort missed our check against whether acetylacetone etches oxide powders continuously, a little or not at all, which tests only an order. Over 9 cases, the energy of an atom's whole removal from one flat face in r²SCAN+rVV10 put 7 of 20 like pairs (35%) in the measured order, where the mark was 75% and chance gives 50%. So these energies alone don't tell which oxides an acid etches. No other acid was tested. Split afterwards, 4 of 6 pairs of one valence were right, but only 3 of the other 14. The likely reason is that these energies lack the entropy of the gas that is used up, and so favour a metal that takes more ligands. With two or more ligands on the atom, one search alone can miss a far lower form. "], "members": [{"member": "1", "note": "[surface] + H(Me₂amd) → [Ni with 1 Me₂amd, 1 H]. Me₂amd is N,N'-dimethylacetamidinate. HSE06-D3(BJ) is less sure here.", "r²SCAN+rVV10": -1.38, "HSE06-D3(BJ)": -1.27, "rev-vdW-DF2": -1.21, "RPBE": 0.19, "ωB97M-V": -1.22}, {"member": "2", "note": "[Ni with 1 Me₂amd, 1 H] + H(Me₂amd) → [Ni with 2 Me₂amd, 2 H]. With 2 Me₂amd, a form with a ligand on a neighbouring atom may lie lower. Me₂amd is N,N'-dimethylacetamidinate. HSE06-D3(BJ) is less sure here. Its own record lists a doubt.", "r²SCAN+rVV10": -1.11, "HSE06-D3(BJ)": -0.8, "rev-vdW-DF2": -1.27, "RPBE": 0.36, "ωB97M-V": -0.72}], "agreement": {"margin": 0.03, "all methods but RPBE": {"on_each_member's_sign": {"agree": 2, "disagree": 0}, "on_each_pair's_order": {"agree": 0, "disagree": 1}}, "all methods": {"on_each_member's_sign": {"agree": 0, "disagree": 2}, "on_each_pair's_order": {"agree": 0, "disagree": 1}}, "HSE06-D3(BJ) against r²SCAN+rVV10": {"on_each_member's_sign": {"agree": 2, "disagree": 0}, "on_each_pair's_order": {"agree": 1, "disagree": 0}, "mean_difference": 0.21, "mean_absolute_difference_as_percent_of_the_mean_size": 16.9, "mean_absolute_difference_in_changes_between_members_as_percent_of_their_mean_size": 74.1}, "rev-vdW-DF2 against r²SCAN+rVV10": {"on_each_member's_sign": {"agree": 2, "disagree": 0}, "on_each_pair's_order": {"agree": 0, "disagree": 1}, "mean_difference": 0.005, "mean_absolute_difference_as_percent_of_the_mean_size": 13.3, "mean_absolute_difference_in_changes_between_members_as_percent_of_their_mean_size": 122.2}, "ωB97M-V against r²SCAN+rVV10": {"on_each_member's_sign": {"agree": 2, "disagree": 0}, "on_each_pair's_order": {"agree": 1, "disagree": 0}, "mean_difference": 0.275, "mean_absolute_difference_as_percent_of_the_mean_size": 22.1, "mean_absolute_difference_in_changes_between_members_as_percent_of_their_mean_size": 85.2}, "RPBE against r²SCAN+rVV10": {"on_each_member's_sign": {"agree": 0, "disagree": 2}, "on_each_pair's_order": {"agree": 1, "disagree": 0}, "mean_difference": 1.52, "mean_absolute_difference_as_percent_of_the_mean_size": 122.1, "mean_absolute_difference_in_changes_between_members_as_percent_of_their_mean_size": 37.0}}}]}